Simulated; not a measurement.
{"material": "amorphous Sc₁O₁.₂₉N₀.₁₄ on GaN", "family": "amorphous insulators on GaN and silicon carbide", "design": {"channel": "GaN", "host": "Sc", "guest": null, "share": 0.1, "nitrogen": 0.1}, "what": "one periodic stack of amorphous Sc₁O₁.₂₉N₀.₁₄ and GaN(0001), with two interfaces", "formula": "Ga120Sc47H18N127O69", "method": "Quenched from the melt with the learned potential PET-MAD, and partly relaxed in r²SCAN with the channel's inner planes held. The barriers use this stack's line-up, HSE06 edges for the channel, and dielectric-dependent PBE0 edges for the vibrating glass. The channel is two mirrored halves, whose backs are capped with hydrogen and face each other across a gap.", "check_against_measurements": {"summary": "Barriers for holes were compared with 18 photoemission values from three groups, mostly of simple oxides on GaN. A change of insulator within one group's values was 0.63 eV off, against 1.03 eV for predicting no change, but among the metal oxides alone it was hardly better than predicting no change. Barriers for electrons failed the same check (1.6 eV off, no better than no change), and oxynitrides, the interface's own dipole and the other properties are unchecked.", "properties": {"barrier for holes": {"bar": "missed, with an error in a change of 0.63 eV, where 0.5 was allowed and predicting no change gives 1.03", "least_change_taken_as_resolved": "0.65 eV"}}, "failed": {"barrier for electrons": "an error in a change of 1.63 eV, against a bar of 0.50 and 1.60 for predicting no change"}}, "known_limit": "Against 12 measured cases on GaN and SiC, ten of this method's conduction edges were within about 0.8 eV, as often high as low. MgO's was about 3 eV too low, and that of an oxide of Al and Ti 1.5 eV too high. So a change in the barrier for electrons between insulators was no better than predicting none.", "caveats": ["By our own rule, a cell is partly crystallised if its cations' strongest Bragg peak is over half a perfect crystal's. Glassy ones have 0.15 to 0.4 of it, and some lie between.", "The hybrid's gaps of these glasses can miss those of real films by about 2 eV either way. Silica's is 9.9 eV against a measured 8.9 (Afanas'ev and Stesmans, 2000), and MgO's barriers on GaN are 2.3 eV for holes and 0.1 for electrons, against a measured 1.2 and 2.8 (Supardan and colleagues, 2019)."], "quench_ps": 13.8, "partly_crystallised": false, "strongest_bragg_peak_of_the_cations": 0.322, "barriers_ev": {"electrons": 1.448, "holes": 0.453}, "r2scan_gap_at_one_k_point_ev": 1.998, "largest_force_left_ev_angstrom": 0.075, "structure_from_learned_potential": {"lattice_angstrom": [[9.567, 5.524, 0.0], [-9.567, 5.524, 0.0], [0.0, 0.0, 46.621]], "sites_fractional": [["Ga", 0.0013, 0.5029, 0.6014], ["Ga", 0.1685, 0.838, 0.6024], ["Ga", 0.9994, 0.0022, 0.6012], ["Ga", 0.1678, 0.3357, 0.6021], ["Ga", 0.3327, 0.6673, 0.6006], ["Ga", 0.3346, 0.167, 0.6045], ["Ga", 0.5001, 0.4994, 0.6018], ["Ga", 0.6667, 0.8329, 0.6009], ["Ga", 0.501, 0.0032, 0.6018], ["Ga", 0.6668, 0.3348, 0.6023], ["Ga", 0.8345, 0.6687, 0.6017], ["Ga", 0.8337, 0.1702, 0.6014], ["N", 0.1669, 0.6704, 0.5882], ["N", 0.3341, 0.002, 0.5884], ["N", 0.1678, 0.1683, 0.5889], ["N", 0.334, 0.501, 0.5881], ["N", 0.5003, 0.8352, 0.5882], ["N", 0.4987, 0.3319, 0.588], ["N", 0.6671, 0.6665, 0.588], ["N", 0.8329, 0.002, 0.5883], ["N", 0.6671, 0.1681, 0.5878], ["N", 0.8344, 0.5022, 0.5881], ["N", 0.0003, 0.836, 0.5882], ["N", 0.0024, 0.3368, 0.588], ["Ga", 0.1664, 0.6674, 0.5461], ["Ga", 0.3336, 0.0007, 0.5465], ["Ga", 0.1676, 0.1671, 0.5467], ["Ga", 0.3335, 0.4999, 0.5461], ["Ga", 0.5001, 0.8339, 0.5461], ["Ga", 0.4993, 0.3325, 0.5465], ["Ga", 0.6666, 0.6661, 0.5461], ["Ga", 0.8334, 0.0004, 0.5461], ["Ga", 0.6666, 0.167, 0.5461], ["Ga", 0.8331, 0.5, 0.5462], ["Ga", 0.0002, 0.8336, 0.5462], ["Ga", 0.0006, 0.3339, 0.5461], ["N", 0.0, 0.5, 0.5324], ["N", 0.1667, 0.8333, 0.5324], ["N", 0.0, 0.0, 0.5324], ["N", 0.1667, 0.3333, 0.5324], ["N", 0.3333, 0.6667, 0.5324], ["N", 0.3333, 0.1667, 0.5324], ["N", 0.5, 0.5, 0.5324], ["N", 0.6667, 0.8333, 0.5324], ["N", 0.5, 0.0, 0.5324], ["N", 0.6667, 0.3333, 0.5324], ["N", 0.8333, 0.6667, 0.5324], ["N", 0.8333, 0.1667, 0.5324], ["Ga", 0.0, 0.5, 0.4904], ["Ga", 0.1667, 0.8333, 0.4904], ["Ga", 0.0, 0.0, 0.4904], ["Ga", 0.1667, 0.3333, 0.4904], ["Ga", 0.3333, 0.6667, 0.4904], ["Ga", 0.3333, 0.1667, 0.4904], ["Ga", 0.5, 0.5, 0.4904], ["Ga", 0.6667, 0.8333, 0.4904], ["Ga", 0.5, 0.0, 0.4904], ["Ga", 0.6667, 0.3333, 0.4904], ["Ga", 0.8333, 0.6667, 0.4904], ["Ga", 0.8333, 0.1667, 0.4904], ["N", 0.1667, 0.6667, 0.4767], ["N", 0.3333, 1.0, 0.4767], ["N", 0.1667, 0.1667, 0.4767], ["N", 0.3333, 0.5, 0.4767], ["N", 0.5, 0.8333, 0.4767], ["N", 0.5, 0.3333, 0.4767], ["N", 0.6667, 0.6667, 0.4767], ["N", 0.8333, 1.0, 0.4767], ["N", 0.6667, 0.1667, 0.4767], ["N", 0.8333, 0.5, 0.4767], ["N", 0.0, 0.8333, 0.4767], ["N", 1.0, 0.3333, 0.4767], ["Ga", 0.1667, 0.6667, 0.4347], ["Ga", 0.3333, 1.0, 0.4347], ["Ga", 0.1667, 0.1667, 0.4347], ["Ga", 0.3333, 0.5, 0.4347], ["Ga", 0.5, 0.8333, 0.4347], ["Ga", 0.5, 0.3333, 0.4347], ["Ga", 0.6667, 0.6667, 0.4347], ["Ga", 0.8333, 1.0, 0.4347], ["Ga", 0.6667, 0.1667, 0.4347], ["Ga", 0.8333, 0.5, 0.4347], ["Ga", 0.0, 0.8333, 0.4347], ["Ga", 1.0, 0.3333, 0.4347], ["N", 0.0, 0.5, 0.421], ["N", 0.1667, 0.8333, 0.421], ["N", 0.0, 0.0, 0.421], ["N", 0.1667, 0.3333, 0.421], ["N", 0.3333, 0.6667, 0.421], ["N", 0.3333, 0.1667, 0.421], ["N", 0.5, 0.5, 0.421], ["N", 0.6667, 0.8333, 0.421], ["N", 0.5, 0.0, 0.421], ["N", 0.6667, 0.3333, 0.421], ["N", 0.8333, 0.6667, 0.421], ["N", 0.8333, 0.1667, 0.421], ["Ga", 0.0, 0.5, 0.379], ["Ga", 0.1667, 0.8333, 0.379], ["Ga", 0.0, 0.0, 0.379], ["Ga", 0.1667, 0.3333, 0.379], ["Ga", 0.3333, 0.6667, 0.379], ["Ga", 0.3333, 0.1667, 0.379], ["Ga", 0.5, 0.5, 0.379], ["Ga", 0.6667, 0.8333, 0.379], ["Ga", 0.5, 0.0, 0.379], ["Ga", 0.6667, 0.3333, 0.379], ["Ga", 0.8333, 0.6667, 0.379], ["Ga", 0.8333, 0.1667, 0.379], ["N", 0.1667, 0.6667, 0.3653], ["N", 0.3333, 1.0, 0.3653], ["N", 0.1667, 0.1667, 0.3653], ["N", 0.3333, 0.5, 0.3653], ["N", 0.5, 0.8333, 0.3653], ["N", 0.5, 0.3333, 0.3653], ["N", 0.6667, 0.6667, 0.3653], ["N", 0.8333, 1.0, 0.3653], ["N", 0.6667, 0.1667, 0.3653], ["N", 0.8333, 0.5, 0.3653], ["N", 0.0, 0.8333, 0.3653], ["N", 1.0, 0.3333, 0.3653], ["H", 0.3333, 1.0, 0.3434], ["H", 0.1667, 0.1667, 0.3434], ["H", 0.3333, 0.5, 0.3434], ["H", 0.5, 0.8333, 0.3434], ["H", 0.6667, 0.6667, 0.3434], ["H", 0.6667, 0.1667, 0.3434], ["H", 0.8333, 0.5, 0.3434], ["H", 0.0, 0.8333, 0.3434], ["H", 1.0, 0.3333, 0.3434], ["Ga", 0.0005, 0.4991, 0.9994], ["Ga", 0.1706, 0.8349, 0.0013], ["Ga", 0.9995, 0.0011, 0.0019], ["Ga", 0.1667, 0.3337, 0.9997], ["Ga", 0.3329, 0.6682, 0.9983], ["Ga", 0.3328, 0.1698, 0.0004], ["Ga", 0.4999, 0.5021, 0.9998], ["Ga", 0.6646, 0.8334, 0.9983], ["Ga", 0.4993, 0.999, 0.0003], ["Ga", 0.6682, 0.3352, 0.0016], ["Ga", 0.835, 0.6678, 0.0022], ["Ga", 0.8325, 0.1657, 0.0002], ["N", 0.1667, 0.6655, 0.0134], ["N", 0.3352, 0.0036, 0.014], ["N", 0.1665, 0.1683, 0.0142], ["N", 0.3325, 0.5016, 0.0128], ["N", 0.4979, 0.832, 0.0134], ["N", 0.5013, 0.3368, 0.0141], ["N", 0.6665, 0.6689, 0.0135], ["N", 0.8303, 0.9983, 0.0136], ["N", 0.6666, 0.1662, 0.0138], ["N", 0.8359, 0.5008, 0.0143], ["N", 0.0028, 0.8353, 0.0144], ["N", 0.9995, 0.3314, 0.0137], ["Ga", 0.1669, 0.6662, 0.0554], ["Ga", 0.334, 0.0009, 0.0558], ["Ga", 0.167, 0.1674, 0.0559], ["Ga", 0.3332, 0.5006, 0.0552], ["Ga", 0.4996, 0.8328, 0.0553], ["Ga", 0.5002, 0.3341, 0.0558], ["Ga", 0.6662, 0.6673, 0.0556], ["Ga", 0.8322, 0.9994, 0.0556], ["Ga", 0.6667, 0.1663, 0.0558], ["Ga", 0.8342, 0.5, 0.056], ["Ga", 0.0007, 0.8337, 0.0562], ["Ga", 0.0001, 0.3331, 0.0555], ["N", 0.0, 0.5, 0.0694], ["N", 0.1667, 0.8333, 0.0694], ["N", 0.0, 0.0, 0.0694], ["N", 0.1667, 0.3333, 0.0694], ["N", 0.3333, 0.6667, 0.0694], ["N", 0.3333, 0.1667, 0.0694], ["N", 0.5, 0.5, 0.0694], ["N", 0.6667, 0.8333, 0.0694], ["N", 0.5, 0.0, 0.0694], ["N", 0.6667, 0.3333, 0.0694], ["N", 0.8333, 0.6667, 0.0694], ["N", 0.8333, 0.1667, 0.0694], ["Ga", 0.0, 0.5, 0.1114], ["Ga", 0.1667, 0.8333, 0.1114], ["Ga", 0.0, 0.0, 0.1114], ["Ga", 0.1667, 0.3333, 0.1114], ["Ga", 0.3333, 0.6667, 0.1114], ["Ga", 0.3333, 0.1667, 0.1114], ["Ga", 0.5, 0.5, 0.1114], ["Ga", 0.6667, 0.8333, 0.1114], ["Ga", 0.5, 0.0, 0.1114], ["Ga", 0.6667, 0.3333, 0.1114], ["Ga", 0.8333, 0.6667, 0.1114], ["Ga", 0.8333, 0.1667, 0.1114], ["N", 0.1667, 0.6667, 0.1251], ["N", 0.3333, 1.0, 0.1251], ["N", 0.1667, 0.1667, 0.1251], ["N", 0.3333, 0.5, 0.1251], ["N", 0.5, 0.8333, 0.1251], ["N", 0.5, 0.3333, 0.1251], ["N", 0.6667, 0.6667, 0.1251], ["N", 0.8333, 1.0, 0.1251], ["N", 0.6667, 0.1667, 0.1251], ["N", 0.8333, 0.5, 0.1251], ["N", 0.0, 0.8333, 0.1251], ["N", 1.0, 0.3333, 0.1251], ["Ga", 0.1667, 0.6667, 0.1671], ["Ga", 0.3333, 1.0, 0.1671], ["Ga", 0.1667, 0.1667, 0.1671], ["Ga", 0.3333, 0.5, 0.1671], ["Ga", 0.5, 0.8333, 0.1671], ["Ga", 0.5, 0.3333, 0.1671], ["Ga", 0.6667, 0.6667, 0.1671], ["Ga", 0.8333, 1.0, 0.1671], ["Ga", 0.6667, 0.1667, 0.1671], ["Ga", 0.8333, 0.5, 0.1671], ["Ga", 0.0, 0.8333, 0.1671], ["Ga", 1.0, 0.3333, 0.1671], ["N", 0.0, 0.5, 0.1809], ["N", 0.1667, 0.8333, 0.1809], ["N", 0.0, 0.0, 0.1809], ["N", 0.1667, 0.3333, 0.1809], ["N", 0.3333, 0.6667, 0.1809], ["N", 0.3333, 0.1667, 0.1809], ["N", 0.5, 0.5, 0.1809], ["N", 0.6667, 0.8333, 0.1809], ["N", 0.5, 0.0, 0.1809], ["N", 0.6667, 0.3333, 0.1809], ["N", 0.8333, 0.6667, 0.1809], ["N", 0.8333, 0.1667, 0.1809], ["Ga", 0.0, 0.5, 0.2228], ["Ga", 0.1667, 0.8333, 0.2228], ["Ga", 0.0, 0.0, 0.2228], ["Ga", 0.1667, 0.3333, 0.2228], ["Ga", 0.3333, 0.6667, 0.2228], ["Ga", 0.3333, 0.1667, 0.2228], ["Ga", 0.5, 0.5, 0.2228], ["Ga", 0.6667, 0.8333, 0.2228], ["Ga", 0.5, 0.0, 0.2228], ["Ga", 0.6667, 0.3333, 0.2228], ["Ga", 0.8333, 0.6667, 0.2228], ["Ga", 0.8333, 0.1667, 0.2228], ["N", 0.1667, 0.6667, 0.2366], ["N", 0.3333, 1.0, 0.2366], ["N", 0.1667, 0.1667, 0.2366], ["N", 0.3333, 0.5, 0.2366], ["N", 0.5, 0.8333, 0.2366], ["N", 0.5, 0.3333, 0.2366], ["N", 0.6667, 0.6667, 0.2366], ["N", 0.8333, 1.0, 0.2366], ["N", 0.6667, 0.1667, 0.2366], ["N", 0.8333, 0.5, 0.2366], ["N", 0.0, 0.8333, 0.2366], ["N", 1.0, 0.3333, 0.2366], ["H", 0.3333, 1.0, 0.2584], ["H", 0.1667, 0.1667, 0.2584], ["H", 0.3333, 0.5, 0.2584], ["H", 0.5, 0.8333, 0.2584], ["H", 0.6667, 0.6667, 0.2584], ["H", 0.6667, 0.1667, 0.2584], ["H", 0.8333, 0.5, 0.2584], ["H", 0.0, 0.8333, 0.2584], ["H", 1.0, 0.3333, 0.2584], ["O", 0.1588, 0.1776, 0.9084], ["O", 0.9242, 0.1705, 0.7974], ["O", 0.5037, 0.0007, 0.6423], ["Sc", 0.5066, 0.9883, 0.7713], ["Sc", 0.0111, 0.8403, 0.9451], ["Sc", 0.1209, 0.1891, 0.8134], ["O", 0.0855, 0.0472, 0.7821], ["O", 0.8487, 0.5119, 0.8593], ["Sc", 0.6252, 0.3021, 0.7261], ["O", 0.9737, 0.4914, 0.7973], ["O", 0.7844, 0.8954, 0.7999], ["O", 0.6715, 0.5132, 0.7435], ["Sc", 0.2939, 0.1549, 0.7652], ["Sc", 0.6594, 0.382, 0.884], ["N", 0.6811, 0.3813, 0.8089], ["O", 0.8185, 0.3627, 0.7454], ["O", 0.3328, 0.6701, 0.6407], ["Sc", 0.9865, 0.6385, 0.891], ["Sc", 0.8264, 0.3647, 0.8321], ["O", 0.3477, 0.1961, 0.9613], ["O", 0.5428, 0.4115, 0.8554], ["Sc", 0.0055, 0.1567, 0.9389], ["O", 0.5189, 0.3457, 0.9165], ["N", 0.5141, 0.3465, 0.6933], ["Sc", 0.8388, 0.3409, 0.6639], ["O", 0.0142, 0.3526, 0.6889], ["O", 0.0012, 0.474, 0.9603], ["Sc", 0.3353, 0.3363, 0.9324], ["Sc", 0.9865, 0.1687, 0.6665], ["Sc", 0.0186, 0.6816, 0.6658], ["O", 0.8367, 0.6741, 0.6421], ["O", 0.1586, 0.1794, 0.6889], ["O", 0.1053, 0.8148, 0.8074], ["Sc", 0.8381, 0.3346, 0.9366], ["O", 0.1672, 0.3275, 0.9593], ["O", 0.8311, 0.1595, 0.9593], ["Sc", 0.5034, 0.6755, 0.9317], ["Sc", 0.1476, 0.0043, 0.6647], ["Sc", 0.5151, 0.1746, 0.6634], ["O", 0.5009, 0.485, 0.6413], ["O", 0.497, 0.0011, 0.9602], ["O", 0.9988, 0.9998, 0.962], ["Sc", 0.6762, 0.7213, 0.7752], ["Sc", 0.1599, 0.3203, 0.7205], ["Sc", 0.6816, 0.5274, 0.94], ["O", 0.855, 0.5144, 0.6907], ["O", 0.3276, 0.7991, 0.762], ["N", 0.047, 0.0671, 0.8506], ["O", 0.845, 0.675, 0.9626], ["Sc", 0.6885, 0.0231, 0.7115], ["N", 0.33, 0.157, 0.6455], ["O", 0.3287, 0.6726, 0.9577], ["O", 0.8554, 0.1952, 0.6408], ["Sc", 0.6673, 0.5006, 0.6636], ["Sc", 0.1869, 0.5164, 0.6657], ["O", 0.3497, 0.0753, 0.8574], ["O", 0.6745, 0.6726, 0.9123], ["Sc", 0.013, 0.3484, 0.7738], ["O", 0.4974, 0.86, 0.9098], ["O", 0.1859, 0.3888, 0.799], ["O", 0.4988, 0.8458, 0.7015], ["O", 0.9879, 0.8276, 0.6892], ["Sc", 0.1641, 0.5004, 0.9326], ["Sc", 0.8982, 0.0297, 0.7624], ["O", 0.4735, 0.6244, 0.7503], ["Sc", 0.9928, 0.498, 0.7204], ["Sc", 0.827, 0.8279, 0.8885], ["Sc", 0.6621, 0.9988, 0.9342], ["Sc", 0.3413, 0.3309, 0.6652], ["O", 0.3273, 0.3305, 0.7461], ["O", 0.6259, 0.2227, 0.8592], ["O", 0.1589, 0.6608, 0.91], ["O", 0.6876, 0.6591, 0.6933], ["O", 0.3397, 0.2549, 0.802], ["O", 0.6513, 0.1702, 0.9142], ["Sc", 0.855, 0.7004, 0.7223], ["Sc", 0.4968, 0.8313, 0.6585], ["O", 0.8227, 0.8316, 0.7442], ["Sc", 0.3167, 0.8325, 0.9333], ["O", 0.9858, 0.6515, 0.747], ["O", 0.5421, 0.5826, 0.8052], ["O", 0.6431, 0.8382, 0.9589], ["O", 0.816, 0.6725, 0.7943], ["Sc", 0.8043, 0.4948, 0.7754], ["O", 0.9953, 0.3185, 0.9125], ["O", 0.1571, 0.6461, 0.6935], ["O", 0.335, 0.504, 0.9156], ["O", 0.8137, 0.7551, 0.8494], ["O", 0.6637, 0.1854, 0.6957], ["O", 0.1728, 0.3424, 0.6425], ["O", 0.3533, 0.0159, 0.9119], ["O", 0.157, 0.5071, 0.7443], ["Sc", 0.5125, 0.5104, 0.718], ["O", 0.1527, 0.8455, 0.6422], ["O", 0.672, 0.9937, 0.7532], ["O", 0.6752, 0.3401, 0.9617], ["O", 0.8211, 0.4929, 0.9146], ["O", 0.0111, 0.5128, 0.642], ["O", 0.5778, 0.0259, 0.8105], ["Sc", 0.1778, 0.0378, 0.8813], ["O", 0.1759, 0.8406, 0.9615], ["Sc", 0.9542, 0.8571, 0.8158], ["Sc", 0.7587, 0.043, 0.8202], ["Sc", 0.4943, 0.1723, 0.9407], ["Sc", 0.3422, 0.6825, 0.7289], ["O", 0.8562, 0.2003, 0.85], ["Sc", 0.1238, 0.6976, 0.7806], ["Sc", 0.9751, 0.1753, 0.8779], ["O", 0.6591, 0.8249, 0.641], ["O", 0.8235, 0.0015, 0.6873], ["Sc", 0.4928, 0.2463, 0.8305], ["O", 0.5065, 0.5154, 0.9596], ["O", 0.9894, 0.0027, 0.6424], ["O", 0.4679, 0.1411, 0.7537], ["Sc", 0.489, 0.0453, 0.8805], ["Sc", 0.8112, 0.8317, 0.6667], ["N", 0.0114, 0.8344, 0.9005], ["Sc", 0.6861, 0.5631, 0.8294], ["Sc", 0.3737, 0.459, 0.7831], ["O", 0.8452, 0.0185, 0.9057], ["N", 0.6746, 0.3351, 0.6426], ["O", 0.329, 0.4976, 0.6957], ["N", 0.9866, 0.2084, 0.7412]]}, "structure_after_r2scan": {"lattice_angstrom": [[9.567, 5.524, 0.0], [-9.567, 5.524, 0.0], [0.0, 0.0, 46.621]], "sites_fractional": [["Ga", 0.0001, 0.4989, 0.6016], ["Ga", 0.1675, 0.8343, 0.6024], ["Ga", 0.9983, 0.9984, 0.6015], ["Ga", 0.1667, 0.3317, 0.6022], ["Ga", 0.3311, 0.663, 0.6007], ["Ga", 0.3338, 0.1631, 0.6044], ["Ga", 0.4996, 0.4957, 0.602], ["Ga", 0.6659, 0.8292, 0.6012], ["Ga", 0.5001, 0.9993, 0.6018], ["Ga", 0.6659, 0.3309, 0.6023], ["Ga", 0.8337, 0.6651, 0.6019], ["Ga", 0.833, 0.1667, 0.6015], ["N", 0.1658, 0.6669, 0.5883], ["N", 0.3334, 0.9981, 0.5883], ["N", 0.1666, 0.1646, 0.5889], ["N", 0.3334, 0.4975, 0.5881], ["N", 0.4994, 0.8314, 0.5883], ["N", 0.4981, 0.3288, 0.588], ["N", 0.6664, 0.6633, 0.5881], ["N", 0.832, 0.9985, 0.5884], ["N", 0.6664, 0.1642, 0.5879], ["N", 0.8339, 0.4991, 0.5881], ["N", 0.9995, 0.8328, 0.5883], ["N", 0.0016, 0.3335, 0.588], ["Ga", 0.1663, 0.6671, 0.5463], ["Ga", 0.3334, 0.0003, 0.5466], ["Ga", 0.1674, 0.1667, 0.5467], ["Ga", 0.3335, 0.4993, 0.5463], ["Ga", 0.5, 0.8336, 0.5462], ["Ga", 0.4994, 0.3322, 0.5466], ["Ga", 0.6666, 0.6658, 0.5462], ["Ga", 0.8334, 0.0001, 0.5463], ["Ga", 0.6665, 0.1666, 0.5462], ["Ga", 0.8332, 0.4997, 0.5463], ["Ga", 1.0, 0.8332, 0.5463], ["Ga", 0.0006, 0.3336, 0.5462], ["N", 0.0, 0.5, 0.5324], ["N", 0.1667, 0.8333, 0.5324], ["N", 0.0, 0.0, 0.5324], ["N", 0.1667, 0.3333, 0.5324], ["N", 0.3333, 0.6667, 0.5324], ["N", 0.3333, 0.1667, 0.5324], ["N", 0.5, 0.5, 0.5324], ["N", 0.6667, 0.8333, 0.5324], ["N", 0.5, 0.0, 0.5324], ["N", 0.6667, 0.3333, 0.5324], ["N", 0.8333, 0.6667, 0.5324], ["N", 0.8333, 0.1667, 0.5324], ["Ga", 0.0, 0.5, 0.4904], ["Ga", 0.1667, 0.8333, 0.4904], ["Ga", 0.0, 0.0, 0.4904], ["Ga", 0.1667, 0.3333, 0.4904], ["Ga", 0.3333, 0.6667, 0.4904], ["Ga", 0.3333, 0.1667, 0.4904], ["Ga", 0.5, 0.5, 0.4904], ["Ga", 0.6667, 0.8333, 0.4904], ["Ga", 0.5, 0.0, 0.4904], ["Ga", 0.6667, 0.3333, 0.4904], ["Ga", 0.8333, 0.6667, 0.4904], ["Ga", 0.8333, 0.1667, 0.4904], ["N", 0.1667, 0.6667, 0.4767], ["N", 0.3333, 1.0, 0.4767], ["N", 0.1667, 0.1667, 0.4767], ["N", 0.3333, 0.5, 0.4767], ["N", 0.5, 0.8333, 0.4767], ["N", 0.5, 0.3333, 0.4767], ["N", 0.6667, 0.6667, 0.4767], ["N", 0.8333, 1.0, 0.4767], ["N", 0.6667, 0.1667, 0.4767], ["N", 0.8333, 0.5, 0.4767], ["N", 0.0, 0.8333, 0.4767], ["N", 1.0, 0.3333, 0.4767], ["Ga", 0.1667, 0.6667, 0.4347], ["Ga", 0.3333, 1.0, 0.4347], ["Ga", 0.1667, 0.1667, 0.4347], ["Ga", 0.3333, 0.5, 0.4347], ["Ga", 0.5, 0.8333, 0.4347], ["Ga", 0.5, 0.3333, 0.4347], ["Ga", 0.6667, 0.6667, 0.4347], ["Ga", 0.8333, 1.0, 0.4347], ["Ga", 0.6667, 0.1667, 0.4347], ["Ga", 0.8333, 0.5, 0.4347], ["Ga", 0.0, 0.8333, 0.4347], ["Ga", 1.0, 0.3333, 0.4347], ["N", 0.0, 0.5, 0.421], ["N", 0.1667, 0.8333, 0.421], ["N", 0.0, 0.0, 0.421], ["N", 0.1667, 0.3333, 0.421], ["N", 0.3333, 0.6667, 0.421], ["N", 0.3333, 0.1667, 0.421], ["N", 0.5, 0.5, 0.421], ["N", 0.6667, 0.8333, 0.421], ["N", 0.5, 0.0, 0.421], ["N", 0.6667, 0.3333, 0.421], ["N", 0.8333, 0.6667, 0.421], ["N", 0.8333, 0.1667, 0.421], ["Ga", 0.0, 0.5, 0.379], ["Ga", 0.1667, 0.8333, 0.379], ["Ga", 0.0, 0.0, 0.379], ["Ga", 0.1667, 0.3333, 0.379], ["Ga", 0.3333, 0.6667, 0.379], ["Ga", 0.3333, 0.1667, 0.379], ["Ga", 0.5, 0.5, 0.379], ["Ga", 0.6667, 0.8333, 0.379], ["Ga", 0.5, 0.0, 0.379], ["Ga", 0.6667, 0.3333, 0.379], ["Ga", 0.8333, 0.6667, 0.379], ["Ga", 0.8333, 0.1667, 0.379], ["N", 0.1667, 0.6667, 0.3653], ["N", 0.3333, 1.0, 0.3653], ["N", 0.1667, 0.1667, 0.3653], ["N", 0.3333, 0.5, 0.3653], ["N", 0.5, 0.8333, 0.3653], ["N", 0.5, 0.3333, 0.3653], ["N", 0.6667, 0.6667, 0.3653], ["N", 0.8333, 1.0, 0.3653], ["N", 0.6667, 0.1667, 0.3653], ["N", 0.8333, 0.5, 0.3653], ["N", 0.0, 0.8333, 0.3653], ["N", 1.0, 0.3333, 0.3653], ["H", 0.3333, 1.0, 0.3434], ["H", 0.1667, 0.1667, 0.3434], ["H", 0.3333, 0.5, 0.3434], ["H", 0.5, 0.8333, 0.3434], ["H", 0.6667, 0.6667, 0.3434], ["H", 0.6667, 0.1667, 0.3434], ["H", 0.8333, 0.5, 0.3434], ["H", 0.0, 0.8333, 0.3434], ["H", 1.0, 0.3333, 0.3434], ["Ga", 0.0009, 0.4996, 0.9994], ["Ga", 0.1705, 0.8355, 0.0011], ["Ga", 0.9998, 0.0017, 0.0017], ["Ga", 0.167, 0.3342, 0.9994], ["Ga", 0.3331, 0.6691, 0.998], ["Ga", 0.3333, 0.171, 0.0002], ["Ga", 0.5003, 0.5029, 0.9993], ["Ga", 0.6643, 0.8345, 0.998], ["Ga", 0.4996, 0.9999, 0.9998], ["Ga", 0.6683, 0.336, 0.0012], ["Ga", 0.8343, 0.6677, 0.0018], ["Ga", 0.8325, 0.1664, 1.0], ["N", 0.1673, 0.6665, 0.0133], ["N", 0.3355, 0.0044, 0.0138], ["N", 0.1667, 0.169, 0.0141], ["N", 0.3331, 0.5024, 0.0126], ["N", 0.4981, 0.8331, 0.0133], ["N", 0.5018, 0.338, 0.014], ["N", 0.6665, 0.6699, 0.0133], ["N", 0.8305, 0.9991, 0.0134], ["N", 0.6668, 0.167, 0.0136], ["N", 0.8362, 0.5015, 0.0142], ["N", 0.0025, 0.8355, 0.0142], ["N", 0.9999, 0.3319, 0.0136], ["Ga", 0.167, 0.6662, 0.0553], ["Ga", 0.3341, 0.001, 0.0556], ["Ga", 0.1671, 0.1675, 0.0558], ["Ga", 0.3333, 0.5006, 0.055], ["Ga", 0.4995, 0.8329, 0.0551], ["Ga", 0.5003, 0.3344, 0.0556], ["Ga", 0.6661, 0.6674, 0.0553], ["Ga", 0.8321, 0.9995, 0.0554], ["Ga", 0.6666, 0.1664, 0.0556], ["Ga", 0.8342, 0.5001, 0.0559], ["Ga", 0.0006, 0.8337, 0.056], ["Ga", 0.0001, 0.333, 0.0554], ["N", 0.0, 0.5, 0.0694], ["N", 0.1667, 0.8333, 0.0694], ["N", 0.0, 0.0, 0.0694], ["N", 0.1667, 0.3333, 0.0694], ["N", 0.3333, 0.6667, 0.0694], ["N", 0.3333, 0.1667, 0.0694], ["N", 0.5, 0.5, 0.0694], ["N", 0.6667, 0.8333, 0.0694], ["N", 0.5, 0.0, 0.0694], ["N", 0.6667, 0.3333, 0.0694], ["N", 0.8333, 0.6667, 0.0694], ["N", 0.8333, 0.1667, 0.0694], ["Ga", 0.0, 0.5, 0.1114], ["Ga", 0.1667, 0.8333, 0.1114], ["Ga", 0.0, 0.0, 0.1114], ["Ga", 0.1667, 0.3333, 0.1114], ["Ga", 0.3333, 0.6667, 0.1114], ["Ga", 0.3333, 0.1667, 0.1114], ["Ga", 0.5, 0.5, 0.1114], ["Ga", 0.6667, 0.8333, 0.1114], ["Ga", 0.5, 0.0, 0.1114], ["Ga", 0.6667, 0.3333, 0.1114], ["Ga", 0.8333, 0.6667, 0.1114], ["Ga", 0.8333, 0.1667, 0.1114], ["N", 0.1667, 0.6667, 0.1251], ["N", 0.3333, 1.0, 0.1251], ["N", 0.1667, 0.1667, 0.1251], ["N", 0.3333, 0.5, 0.1251], ["N", 0.5, 0.8333, 0.1251], ["N", 0.5, 0.3333, 0.1251], ["N", 0.6667, 0.6667, 0.1251], ["N", 0.8333, 1.0, 0.1251], ["N", 0.6667, 0.1667, 0.1251], ["N", 0.8333, 0.5, 0.1251], ["N", 0.0, 0.8333, 0.1251], ["N", 1.0, 0.3333, 0.1251], ["Ga", 0.1667, 0.6667, 0.1671], ["Ga", 0.3333, 1.0, 0.1671], ["Ga", 0.1667, 0.1667, 0.1671], ["Ga", 0.3333, 0.5, 0.1671], ["Ga", 0.5, 0.8333, 0.1671], ["Ga", 0.5, 0.3333, 0.1671], ["Ga", 0.6667, 0.6667, 0.1671], ["Ga", 0.8333, 1.0, 0.1671], ["Ga", 0.6667, 0.1667, 0.1671], ["Ga", 0.8333, 0.5, 0.1671], ["Ga", 0.0, 0.8333, 0.1671], ["Ga", 1.0, 0.3333, 0.1671], ["N", 0.0, 0.5, 0.1809], ["N", 0.1667, 0.8333, 0.1809], ["N", 0.0, 0.0, 0.1809], ["N", 0.1667, 0.3333, 0.1809], ["N", 0.3333, 0.6667, 0.1809], ["N", 0.3333, 0.1667, 0.1809], ["N", 0.5, 0.5, 0.1809], ["N", 0.6667, 0.8333, 0.1809], ["N", 0.5, 0.0, 0.1809], ["N", 0.6667, 0.3333, 0.1809], ["N", 0.8333, 0.6667, 0.1809], ["N", 0.8333, 0.1667, 0.1809], ["Ga", 0.0, 0.5, 0.2228], ["Ga", 0.1667, 0.8333, 0.2228], ["Ga", 0.0, 0.0, 0.2228], ["Ga", 0.1667, 0.3333, 0.2228], ["Ga", 0.3333, 0.6667, 0.2228], ["Ga", 0.3333, 0.1667, 0.2228], ["Ga", 0.5, 0.5, 0.2228], ["Ga", 0.6667, 0.8333, 0.2228], ["Ga", 0.5, 0.0, 0.2228], ["Ga", 0.6667, 0.3333, 0.2228], ["Ga", 0.8333, 0.6667, 0.2228], ["Ga", 0.8333, 0.1667, 0.2228], ["N", 0.1667, 0.6667, 0.2366], ["N", 0.3333, 1.0, 0.2366], ["N", 0.1667, 0.1667, 0.2366], ["N", 0.3333, 0.5, 0.2366], ["N", 0.5, 0.8333, 0.2366], ["N", 0.5, 0.3333, 0.2366], ["N", 0.6667, 0.6667, 0.2366], ["N", 0.8333, 1.0, 0.2366], ["N", 0.6667, 0.1667, 0.2366], ["N", 0.8333, 0.5, 0.2366], ["N", 0.0, 0.8333, 0.2366], ["N", 1.0, 0.3333, 0.2366], ["H", 0.3333, 1.0, 0.2584], ["H", 0.1667, 0.1667, 0.2584], ["H", 0.3333, 0.5, 0.2584], ["H", 0.5, 0.8333, 0.2584], ["H", 0.6667, 0.6667, 0.2584], ["H", 0.6667, 0.1667, 0.2584], ["H", 0.8333, 0.5, 0.2584], ["H", 0.0, 0.8333, 0.2584], ["H", 1.0, 0.3333, 0.2584], ["O", 0.1578, 0.1776, 0.9082], ["O", 0.917, 0.1537, 0.7969], ["O", 0.5003, 0.9923, 0.6421], ["Sc", 0.5019, 0.9723, 0.7717], ["Sc", 0.008, 0.8385, 0.9449], ["Sc", 0.1136, 0.1739, 0.8135], ["O", 0.0787, 0.0284, 0.7831], ["O", 0.8454, 0.4952, 0.8591], ["Sc", 0.6189, 0.2871, 0.7267], ["O", 0.9669, 0.4741, 0.7972], ["O", 0.779, 0.8786, 0.8], ["O", 0.6673, 0.4976, 0.7433], ["Sc", 0.2875, 0.1398, 0.7654], ["Sc", 0.6599, 0.3628, 0.8843], ["N", 0.6738, 0.364, 0.8082], ["O", 0.816, 0.3488, 0.7449], ["O", 0.3286, 0.6611, 0.6406], ["Sc", 0.9825, 0.6337, 0.89], ["Sc", 0.821, 0.3483, 0.8315], ["O", 0.3475, 0.1973, 0.9613], ["O", 0.543, 0.3969, 0.8562], ["Sc", 0.0055, 0.1565, 0.9385], ["O", 0.5184, 0.3449, 0.9162], ["N", 0.5103, 0.3346, 0.693], ["Sc", 0.8356, 0.331, 0.6643], ["O", 0.0103, 0.3416, 0.6892], ["O", 0.0014, 0.4748, 0.9605], ["Sc", 0.3352, 0.3366, 0.9318], ["Sc", 0.9824, 0.1583, 0.667], ["Sc", 0.0176, 0.6731, 0.6661], ["O", 0.8338, 0.6661, 0.6421], ["O", 0.1559, 0.1697, 0.6885], ["O", 0.1007, 0.7953, 0.8072], ["Sc", 0.838, 0.3358, 0.9369], ["O", 0.167, 0.3279, 0.9591], ["O", 0.8301, 0.1597, 0.9592], ["Sc", 0.5031, 0.6766, 0.9311], ["Sc", 0.144, 0.9963, 0.6649], ["Sc", 0.5121, 0.1665, 0.6635], ["O", 0.4998, 0.4773, 0.6413], ["O", 0.4966, 0.0019, 0.9598], ["O", 0.9988, 0.0, 0.9618], ["Sc", 0.6698, 0.7051, 0.7756], ["Sc", 0.159, 0.309, 0.7208], ["Sc", 0.6805, 0.5291, 0.9383], ["O", 0.8531, 0.506, 0.6904], ["O", 0.324, 0.7832, 0.7619], ["N", 0.0395, 0.0561, 0.8516], ["O", 0.842, 0.6735, 0.9623], ["Sc", 0.6808, 0.0097, 0.7113], ["N", 0.327, 0.1488, 0.6452], ["O", 0.3279, 0.6734, 0.9575], ["O", 0.8539, 0.1874, 0.6408], ["Sc", 0.6658, 0.4925, 0.6637], ["Sc", 0.184, 0.5061, 0.666], ["O", 0.3422, 0.0601, 0.857], ["O", 0.6746, 0.6775, 0.9119], ["Sc", 0.0052, 0.3309, 0.7732], ["O", 0.4958, 0.8632, 0.9089], ["O", 0.1791, 0.3719, 0.7983], ["O", 0.4936, 0.8335, 0.7013], ["O", 0.9849, 0.8177, 0.6894], ["Sc", 0.1626, 0.4999, 0.9321], ["Sc", 0.8924, 0.013, 0.7625], ["O", 0.4692, 0.6096, 0.7506], ["Sc", 0.9889, 0.487, 0.7202], ["Sc", 0.8295, 0.8287, 0.8873], ["Sc", 0.6631, 0.0003, 0.9335], ["Sc", 0.3392, 0.323, 0.6652], ["O", 0.3265, 0.317, 0.746], ["O", 0.6198, 0.2043, 0.8581], ["O", 0.1559, 0.6589, 0.9097], ["O", 0.684, 0.6474, 0.6935], ["O", 0.3333, 0.2407, 0.802], ["O", 0.6507, 0.1747, 0.9135], ["Sc", 0.8513, 0.6865, 0.7224], ["Sc", 0.4922, 0.8221, 0.6584], ["O", 0.8173, 0.8153, 0.7445], ["Sc", 0.3129, 0.8314, 0.9332], ["O", 0.9825, 0.6378, 0.747], ["O", 0.5383, 0.5658, 0.8055], ["O", 0.6413, 0.8402, 0.9587], ["O", 0.8109, 0.6562, 0.7943], ["Sc", 0.8001, 0.4808, 0.7754], ["O", 0.9943, 0.3183, 0.9126], ["O", 0.1532, 0.6352, 0.6935], ["O", 0.3347, 0.5048, 0.9153], ["O", 0.815, 0.7417, 0.8496], ["O", 0.6584, 0.1739, 0.6955], ["O", 0.1704, 0.3343, 0.6425], ["O", 0.3496, 0.0143, 0.912], ["O", 0.1519, 0.4917, 0.744], ["Sc", 0.5095, 0.4978, 0.7183], ["O", 0.1493, 0.8374, 0.6421], ["O", 0.6675, 0.9817, 0.7529], ["O", 0.6745, 0.3399, 0.9615], ["O", 0.8206, 0.492, 0.9143], ["O", 0.0078, 0.5038, 0.6421], ["O", 0.5744, 0.0052, 0.8107], ["Sc", 0.1758, 0.0325, 0.8817], ["O", 0.1733, 0.8395, 0.9614], ["Sc", 0.9512, 0.8406, 0.8149], ["Sc", 0.7557, 0.0263, 0.8207], ["Sc", 0.4923, 0.1721, 0.9402], ["Sc", 0.3394, 0.6688, 0.7291], ["O", 0.8551, 0.1898, 0.8496], ["Sc", 0.1201, 0.6781, 0.7806], ["Sc", 0.9742, 0.1719, 0.8781], ["O", 0.656, 0.8169, 0.641], ["O", 0.8193, 0.9912, 0.6875], ["Sc", 0.4875, 0.234, 0.8306], ["O", 0.5065, 0.5169, 0.959], ["O", 0.9863, 0.9942, 0.6425], ["O", 0.46, 0.1243, 0.7537], ["Sc", 0.4812, 0.0322, 0.8802], ["Sc", 0.8071, 0.8215, 0.6673], ["N", 0.0095, 0.8309, 0.9005], ["Sc", 0.6837, 0.5494, 0.8301], ["Sc", 0.3687, 0.4416, 0.7835], ["O", 0.8431, 0.0175, 0.9061], ["N", 0.6724, 0.3264, 0.6425], ["O", 0.326, 0.4862, 0.6956], ["N", 0.9881, 0.1922, 0.7414]]}, "definitions": "The barrier for holes is the channel's valence edge less the insulator's, and that for electrons is the insulator's conduction edge less the channel's. By our own rule, the glass's valence edge passes over one filled level for every 20 anions, which in oxides usually puts it 0.2 to 0.7 eV under the highest, and with nitrogen can put it further. Its conduction edge passes over up to as many empty levels that are spread over fewer than ten atoms.", "run_times": ["r²SCAN and HSE06 on the channel's crystal (4 atoms): 11 s on 16 vCPUs (Intel Xeon).", "melt, quench and vibrations of the glass with PET-MAD, 6 runs (107 atoms): 2,250 to 2,379 s each on 4 vCPUs (AMD EPYC).", "r²SCAN relaxation of the glass in the DFT code, 6 runs (107 atoms): 133 to 619 s each on 16 vCPUs (AMD EPYC, Intel Xeon).", "levels of the glass in the DFT code, once with HSE06 and twice with dielectric-dependent PBE0, 6 runs (107 atoms): 190 to 621 s each on 16 vCPUs (AMD EPYC, Intel Xeon).", "melt and quench of the insulator on the channel with PET-MAD, 10 runs (291 atoms): 1,000 to 2,315 s each on 16 vCPUs (AMD EPYC, Intel Xeon).", "r²SCAN relaxation of the stack in the DFT code, 10 runs (381 atoms): 334 to 837 s each on 16 vCPUs (AMD EPYC, Intel Xeon)."]}